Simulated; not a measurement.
{"formula": "MnPd6Pt2", "space_group": "C2/m", "property": "relaxed structure and formation energy", "method": {"name": "r²SCAN", "program": "dft", "known_error": "On magnetic metals in our tests, it missed measured formation enthalpies by 0.08 eV per atom and volumes by 2% on average. Its competing phases and elements may have used any of our builds. Put on one zero, their energies agreed within 0.13 meV per atom in nine of ten, but about one magnetic run in fifty ended in another state."}, "notes": ["A learned potential took the relaxation's first steps, and DFT finished it. No distortion of lower symmetry was looked for, except any that an order of spins or orbitals brings, so the crystal may be unstable against one.", "The values with spin–orbit coupling rest on a further run, with no atom moved and the spins started along c. All the others leave it out.", "The hull is built from a list of measured and predicted phases of these elements, in the same method. Most of those were relaxed by a learned potential and then loosely by DFT, which in a few left the potential's cell as it was.", "In our tests the cohesive energies of 22 transition metals missed by 0.4 eV per atom on average, and a compound carries its elements' errors in proportion.", "The states at the Fermi level are averaged over about 0.1 eV.", "A label such as Pd1 counts that element's sites, in the structure's order.", "The formation energy is relative to antiferromagnetic δ-Mn (lower in r²SCAN than its usual form), fcc Pd (ferromagnetic in r²SCAN, unlike the real metal; the moments lower that metal by about 10 meV per Pd atom) and fcc Pt.", "Our list of phases has no other structure of this formula, so none was compared.", "r²SCAN can give a metal moments that are too large, or that the real one lacks, and can choose the wrong order."], "caution": "Some of these results are doubtful; see the notes after them.", "values": {"formation_energy_eV_per_atom": -0.188, "energy_above_hull_meV_per_atom": 25, "cohesive_energy_eV_per_atom": 4.54, "band_gap_eV": 0.0, "states_at_fermi_level_per_eV_per_atom": 1.39, "unenhanced_sommerfeld_coefficient_mJ_per_K2_per_mol_of_atoms": 3.27, "density_g_per_cm3": 13.38, "volume_Å3_per_atom": 14.94, "magnetic_order": "antiferromagnetic", "kind_of_order_is_decided_in_this_method": false, "net_moment_μB_per_formula_unit": 0.0, "formation_energy_with_spin_orbit_eV_per_atom": -0.188, "band_gap_with_spin_orbit_eV": 0.0, "states_at_fermi_level_with_spin_orbit_per_eV_per_atom": 1.35, "dimensions_of_bonding": 3, "is_polar": false, "nearest_neighbours_Å": {"Mn–Pd": 2.72, "Pd–Pt": 2.73, "Pd–Pd": 2.75}, "neighbours": {"Mn": "8 Pd (2 at 2.72, 2 at 2.76 and 4 at 2.77 Å) and 4 Pt at 2.75 Å [cuboctahedron]", "Pd1": "1 Mn at 2.72 Å, 3 Pt (2 at 2.74 and 1 at 2.79 Å) and 8 Pd at 2.76 to 2.81 Å [cuboctahedron]", "Pd2": "9 Pd at 2.75 to 2.80 Å and 3 Pt (1 at 2.76 and 2 at 2.80 Å) [cuboctahedron]", "Pd3": "4 Pt (1 at 2.73, 1 at 2.75 and 2 at 2.77 Å), 5 Pd (1 at 2.75 and 4 at 2.76 Å) and 3 Mn (1 at 2.76 and 2 at 2.77 Å) [cuboctahedron]", "Pt": "10 Pd at 2.73 to 2.80 Å and 2 Mn at 2.75 Å [cuboctahedron]"}, "shortest_distances_of_other_pairs_Å": {"Pt–Pt": 3.85, "Mn–Mn": 3.92}, "lowest_mixture_of_other_formulas": [{"formula": "Pd", "share_of_atoms": 0.444}, {"formula": "MnPd4Pt", "space_group": "Cmmm", "share_of_atoms": 0.333, "formation_energy_eV_per_atom": -0.294, "structure_is_by_analogy": true}, {"formula": "MnPt3", "space_group": "Pm-3m", "share_of_atoms": 0.222, "formation_energy_eV_per_atom": -0.515, "structure_is_from": "the Materials Project"}], "energy_above_that_mixture_meV_per_atom": 25}, "structure": {"cell": {"a": 8.73, "b": 3.924, "c": 8.251, "beta": 72.06}, "sites": [["Mn", "2a", 0, 0, 0], ["Pd", "4i", -0.002, 0, 0.6712], ["Pd", "4i", 0.3334, 0, 0.5553], ["Pd", "4i", 0.3317, 0, 0.8897], ["Pt", "4i", 0.3374, 0, 0.2191]], "relaxed_in": "r²SCAN", "before_relaxation": {"source": "a calculated one from the Alexandria database", "space_group": "C2/m", "cell": {"a": 7.367, "b": 4.673, "c": 8.175, "beta": 98.41}, "sites": [["Mn", "2a", 0, 0, 0], ["Pd", "4i", 0.0024, 0, 0.6734], ["Pd", "4i", 0.3339, 0, 0.5573], ["Pd", "4i", 0.3351, 0, 0.8924], ["Pt", "4i", 0.3298, 0, 0.2233]]}}, "notes_on_the_results": {"notes": ["The crystal's relaxation moved far from the starting structure.", "The magnetic order is undecided, since the lowest states are too close to rank with confidence."]}, "run_times": {"relaxation_and_ground_state": ["The learned potential PET-OMat, first guess at the structure, which DFT may not use (9 atoms): 8 s on 4 vCPUs (AMD EPYC).", "r²SCAN single point (9 atoms, 72 k-points, spin-polarised): 31 s on 4 vCPUs (Intel Xeon).", "r²SCAN single point, 11 runs (spin-polarised): from 17 s (18 atoms, 128 k-points, light settings) to 88 s (18 atoms, 360 k-points) on 16 vCPUs (Intel Xeon), summing to 8.3 min.", "r²SCAN relaxation, 3 runs (spin-polarised): from 45 s (9 atoms, 288 k-points, 6 steps) to 3.9 min (18 atoms, 360 k-points, 11 steps) on 16 vCPUs (Intel Xeon), summing to 6.8 min.", "r²SCAN single point with band energies, 2 runs (18 atoms, 360 k-points, bands at 213 k-points, spin-polarised): 1.7 to 1.8 min each on 16 vCPUs (Intel Xeon).", "r²SCAN single point with density of states (18 atoms, 72 k-points, 576-point k-mesh for the density of states, spin-polarised): 1.9 min on 16 vCPUs (Intel Xeon).", "r²SCAN+SOC single point with density of states (18 atoms, 72 k-points, 576-point k-mesh for the density of states): 7.0 min on 16 vCPUs (Intel Xeon).", "Together these used 7.4 vCPU-hours."]}}